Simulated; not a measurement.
{"formula": "Fe2MnGa", "space_group": "Immm", "property": "magnetocrystalline anisotropy and orbital moments", "method": {"name": "r²SCAN with spin–orbit coupling, in the projected form, by second variation, summed by tetrahedra", "program": "dft", "known_error": "On 20 ferromagnetic metals in our tests, given their measured structures and orders, it had the measured easy direction for 16 and the anisotropy constant within a factor of two for 10, but another order can reverse its sign. r²SCAN has no unique form for spins that can tilt. On 60 random magnets with small cells, in the DFT code but with smearing, older PAW data and coarser k-meshes, the spin–orbit part in its multicollinear form, which we trust less, differed from the projected form's by a median of 21%, and had the other sign for 6. In the projected form, second variation came within 10% of self-consistent runs for 56 of the 58 of those that had both."}, "notes": ["The anisotropy field is 2K/M, the magnetic hardness is √(K/μ₀M²), and the bound on the energy product is for a coercivity as large as that field.", "The anisotropy is for 0 K, and includes the dipolar energy. We haven't tested the orbital moments against measurements.", "The remaining notes are on the crystal's structure and ground state.", "r²SCAN puts the magnetic metals Cr, Fe and Co too low in energy beside many of their compounds, so one that has been made can seem unstable, most of all where that element is among its competing phases.", "r²SCAN can give a metal moments that are too large, or that the real one lacks, and can choose the wrong order."], "caution": "Some of these results are doubtful; see the notes after them.", "values": {"anisotropy_constant_MJ_per_m3": 0.24, "anisotropy_energy_meV_per_magnetic_atom": 0.026, "easy_axis": "c", "hard_axis": "a", "direction_is_clear_of_the_k_point_error": true, "anisotropy_field_T": 0.32, "magnetic_hardness_parameter": 0.29, "bound_on_the_energy_product_kJ_per_m3": 407, "spin_magnetisation_T": 1.92, "orbital_moments_μB": {"spins along c": {"Fe": 0.049, "Mn": 0.009}, "spins along b": {"Fe": 0.05, "Mn": 0.016}}}, "structure": {"cell": {"a": 3.186, "b": 3.972, "c": 8.094}, "sites": [["Fe", "4i", 0, 0, 0.2513], ["Mn", "2b", 0, 0.5, 0.5], ["Ga", "2d", 0.5, 0, 0.5]], "relaxed_in": "r²SCAN", "starting_structure": "a calculated one from the Alexandria database"}, "ground_state": {"method": "r²SCAN", "program": "dft", "energy_above_hull_meV_per_atom": 78, "magnetic_order": "ferromagnetic", "kind_of_order_is_decided_in_this_method": false}, "notes_on_the_results": {"notes": ["Spin–orbit coupling is added to the collinear state by second variation. In r²SCAN the spin moments within atomic spheres are Fe 2.75, Mn 3.32, Ga −0.13 μB. The magnetic atoms are taken to be those of Fe and Mn.", "The easiest direction is c. Spins along b cost 0.0260 meV per magnetic atom more, and along a, the hardest, 0.0633. The barrier between the first two is K = 0.244 MJ/m³, to within about 0.029 from the k-points and how they are summed.", "In meV per magnetic atom, the energy along b less that along c is made of +0.0209 from spin–orbit coupling in second variation with smearing, −0.0027 from removing the smearing and +0.0077 from the dipolar fields between the atoms (without a sample's shape). Half the change in each element's spin–orbit energy is Fe +0.0804, Mn −0.0513, Ga −0.0086. That splits what two elements cause together equally between them, and would add up to the first part if second order were exact.", "Orbital moments are means over a site's atoms, projected on orthogonalised (Löwdin) atomic orbitals, in second variation, and positive where parallel to the atom's spin.", "The elements' parts nearly cancel, so second variation may be far off a self-consistent result.", "The dipolar part is summed over the spin density of the run without spin–orbit coupling. It leaves out each atom's field on itself, taking an atom to be all the points that lie nearest to it. With touching spheres as the atoms, it would be +0.0076 meV per magnetic atom, in place of +0.0077.", "In its projected form, r²SCAN sees the spin density only along the direction that is being tested, so a tilt of the spins away from that direction has no exchange field.", "The finest k-mesh has 6,912 points. The directions' energies are summed on it by tetrahedra, which have no smearing but converge more slowly with the k-mesh. The density, the spin and orbital moments and the elements' shares have a Gaussian smearing of 0.1 eV. The PAW data and the cutoff, of 561 eV, are the defaults of the DFT code.", "The remaining notes are on the crystal's structure and ground state.", "The crystal's relaxation began in space group C2/m with 4 atoms in the primitive cell, and ended within 0.03 Å of the higher symmetry of space group Immm.", "The magnetic order is undecided, since the lowest states are too close to rank with confidence."]}, "run_times": {"this_property": ["r²SCAN single point (4 atoms, 864 k-points, spin-polarised): 14 s on 4 vCPUs (Intel Xeon).", "NumPy and SciPy, dipolar sum over the spin density: 1 s on 4 vCPUs (Intel Xeon).", "r²SCAN single point with force-theorem magnetic anisotropy, continued from the converged state (4 atoms, 864 k-points, 6,912-point k-mesh for the non-self-consistent bands, spin-polarised): 2.1 min on 4 vCPUs (Intel Xeon).", "Together these used 9.5 vCPU-minutes."]}}